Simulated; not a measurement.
{"material": "amorphous SiO₂/largely crystalline HfO₂ with an oxide layer of 75% Sn and 25% Lu", "family": "dipole layers between amorphous silica and largely crystalline hafnia", "design": {"dopant": "Lu", "codopant": "Sn", "share": 75}, "added_cations_1e14_per_cm2": {"Lu": 1.81, "Sn": 5.44}, "method": "Learned potentials made this structure. NEP89 quenched the two films, and PET-MAD relaxed them, and then, with every mass set to 25 u, melted the middle of the stack at 5000 K, held it at 3200 K for 4.5 ps, cooled it to 1400 K in 9 ps and then to 100 K, and relaxed it. r²SCAN at 500 eV (PAW, Γ point, dipole correction) then relaxed it for up to 12 steps, towards 0.12 eV/Å. Atoms tagged 0 stayed where the potentials put them, and those tagged 2 moved as one body. The undoped stacks' and crystalline oxides' values were calculated beforehand in the DFT code, with the same PAW files. A threshold shift is the vacuum step of a blank, which is the same stack with a layer of HfO₂, less this stack's.", "check_against_measurements": "This method missed its check: for six elements, differences between mean shifts were 0.32 V off, where 0.25 was allowed and predicting no change gives 0.44. That supports a large change's direction, and not its size. The other quantities are unchecked. No measured shift was compared for Lu. No measured shift was compared for Sn.", "limits": "There is no silicon channel, gate metal or fixed charge, and the layer was put at the interface by hand. The potentials have no explicit long-range electrostatics. PET-MAD's energies favour large dipoles more than r²SCAN's do, so it probably exaggerates differences between layers. The slab's free faces can set its gap. The melt's height is fixed by an assumed volume for each oxide, which the added thickness mostly repeats.", "note": "This is one small glass. Its step scatters from glass to glass by 0.6 to 1.2 V, depending on the layer, so only the mean of many is a prediction. A state's shares are as the DFT code divides it among the atoms, and another division would give other shares.", "zero_of_the_shifts": "The blank only adds HfO₂ to HfO₂, which should shift nothing, yet its vacuum step lies 0.26 ± 0.05 V from that of the stack with no layer, for an unknown cause. So the zero of these shifts is unsure by about that much, and those from the blank were mostly more negative than the measured ones. This layer's mean shift is negative from the blank and positive from the stack with no layer, so the calculation doesn't show which way it moves a threshold.", "threshold_shift_of_all_cells_V": {"mean": -0.09, "standard_error": 0.071, "cells": 122, "mean_from_the_stack_with_no_layer": 0.162}, "r2SCAN": {"vacuum_step_hafnia_less_silica_eV": -1.53, "slab_gap_eV": 3.336, "highest_filled_state_shares": {"O": 0.96, "Si": 0.0, "Hf": 0.03, "Lu": 0.0, "Sn": 0.01}, "lowest_empty_state_shares": {"O": 0.57, "Si": 0.04, "Hf": 0.05, "Lu": 0.01, "Sn": 0.33}, "threshold_shift_V": -0.247, "largest_force_left_eV_per_angstrom": 0.063, "dopants": {"Lu": {"effective_coordination_number": 5.14, "oxygen_bond_angstrom": 2.187, "share_of_its_oxygens_on_Si": 0.55, "share_of_its_oxygens_on_Hf": 0.45}, "Sn": {"effective_coordination_number": 5.12, "oxygen_bond_angstrom": 2.034, "share_of_its_oxygens_on_Si": 0.4, "share_of_its_oxygens_on_Hf": 0.56}}, "Si_O_Si_bridges": 40, "oxygens_on_one_Si": 16, "O_O_bonds": 0}, "structure_from_the_learned_potentials": {"cell_angstrom": [10.5, 10.5, 30.0], "elements": "O O Si O Si Si Si O O O O Si O O O O O O O Si O Si O Si O Si Si O O Si O Si O O O O O Si O O Si O Si Si O O Si O O O O Si Si O O O Si O Si O O O O O O O O Si O Si Si O O O O O Hf O O Hf Hf Hf O O Hf O O O O O Hf O O Hf Hf Hf Hf O O O O O Hf O Hf O O O Hf O O O O O O O Hf Hf Hf Hf Hf O Hf Hf O O O O O O Hf O O Hf O O O Hf O O Hf O O O O O Lu O Sn Sn O O Sn Sn O Sn O O O O Sn O O O O O Lu", "tags": "10101110010010010110101010010010010000111011101000000100111001110110001011212111111121122221121212111121122121122222111111212111111121111221111111111111111111111111111", "positions_angstrom": [[3.513, 1.265, 10.196], [4.858, 1.587, 7.834], [5.026, 6.893, 9.678], [4.294, 5.002, 6.913], [6.7, 4.567, 12.608], [3.596, 3.712, 13.22], [2.876, 1.015, 11.681], [9.667, 4.363, 6.317], [8.791, 8.791, 8.461], [7.357, 2.28, 10.366], [9.619, 6.216, 7.98], [8.195, 3.984, 6.938], [4.319, 6.069, 10.862], [8.882, 0.385, 5.366], [7.023, 5.058, 6.582], [1.238, 0.953, 11.47], [2.601, 3.229, 6.101], [5.171, 4.041, 12.979], [9.543, 3.92, 10.766], [2.325, 1.642, 6.202], [1.53, 6.246, 14.649], [7.65, 1.052, 6.212], [3.18, 2.329, 12.57], [9.894, 7.629, 8.717], [5.624, 8.505, 13.002], [5.708, 5.776, 7.17], [1.197, 8.036, 6.441], [2.104, 7.869, 17.773], [0.794, 8.129, 8.039], [0.125, 5.529, 6.887], [5.918, 8.028, 10.345], [8.999, 10.402, 8.466], [2.305, 1.253, 7.805], [2.659, 4.811, 12.453], [0.942, 1.291, 5.459], [7.701, 0.554, 7.764], [5.988, 5.991, 8.757], [3.509, 1.893, 8.712], [6.534, 10.318, 11.214], [7.966, 8.264, 11.991], [2.9, 6.221, 11.593], [0.524, 9.231, 5.589], [6.489, 8.787, 11.623], [1.721, 8.729, 16.471], [10.359, 3.137, 20.132], [8.339, 3.732, 8.535], [2.853, 7.142, 14.322], [3.242, 3.494, 8.721], [4.696, 9.592, 7.278], [5.389, 7.23, 6.508], [7.774, 2.646, 6.159], [4.857, 0.524, 6.577], [4.173, 8.086, 7.186], [7.047, 4.739, 11.011], [3.883, 7.493, 8.679], [3.593, 0.827, 5.593], [8.083, 3.715, 10.149], [6.259, 1.072, 13.733], [9.516, 7.975, 11.775], [1.544, 5.079, 7.547], [6.196, 0.616, 5.678], [9.956, 6.845, 12.873], [3.139, 3.776, 14.804], [9.795, 7.334, 10.316], [0.556, 6.672, 5.82], [9.457, 0.346, 10.015], [2.922, 7.4, 12.727], [10.387, 0.167, 5.946], [2.803, 8.039, 6.325], [2.924, 4.26, 7.316], [10.233, 0.371, 11.464], [10.269, 0.291, 7.556], [5.024, 2.779, 21.357], [8.599, 0.954, 21.835], [6.104, 4.516, 22.81], [3.01, 1.06, 20.164], [1.829, 6.262, 23.787], [5.082, 6.228, 21.304], [5.898, 9.149, 15.482], [2.816, 6.202, 18.817], [10.464, 0.937, 17.178], [1.759, 2.659, 19.842], [8.496, 7.546, 17.843], [8.551, 8.039, 21.743], [9.514, 1.014, 23.565], [7.587, 2.588, 20.183], [6.336, 5.967, 16.222], [6.102, 1.016, 22.818], [8.3, 2.763, 23.912], [3.159, 8.014, 23.749], [6.992, 6.268, 22.192], [9.06, 2.163, 18.085], [0.566, 0.789, 19.447], [1.829, 9.76, 23.791], [4.031, 7.901, 21.914], [6.993, 2.765, 22.193], [9.883, 6.904, 14.99], [8.298, 6.258, 23.907], [7.54, 6.308, 20.119], [1.978, 2.328, 17.802], [6.206, 8.385, 18.079], [9.084, 0.273, 15.865], [9.516, 4.514, 23.552], [8.149, 7.902, 15.189], [7.137, 2.601, 17.424], [3.155, 1.012, 23.738], [0.078, 2.756, 22.849], [7.776, 2.854, 15.658], [6.992, 9.766, 22.195], [8.466, 4.531, 21.795], [2.695, 6.277, 21.998], [8.298, 9.76, 23.918], [0.077, 6.261, 22.851], [0.076, 9.76, 22.86], [6.102, 8.016, 22.819], [0.789, 4.509, 24.625], [4.006, 4.545, 21.881], [4.049, 1.085, 21.923], [7.914, 9.362, 16.762], [8.873, 4.418, 19.791], [6.72, 6.43, 18.151], [1.611, 6.225, 10.702], [9.514, 8.014, 23.561], [9.321, 7.714, 19.72], [3.157, 4.516, 23.737], [0.494, 8.659, 20.07], [5.019, 2.807, 17.201], [2.623, 9.695, 21.859], [7.711, 3.304, 13.027], [4.667, 5.924, 18.271], [3.58, 1.312, 17.109], [5.078, 9.809, 21.088], [0.789, 1.014, 24.634], [9.012, 1.016, 19.815], [3.758, 0.785, 15.294], [2.812, 4.481, 19.954], [3.952, 10.239, 18.307], [1.828, 2.761, 23.785], [0.788, 8.008, 24.632], [7.464, 10.011, 20.192], [2.138, 9.64, 19.73], [10.152, 5.949, 19.552], [3.299, 7.928, 19.982], [2.547, 2.78, 21.912], [7.004, 5.902, 13.429], [9.264, 1.207, 12.576], [4.452, 4.81, 16.363], [9.974, 5.271, 16.018], [1.194, 4.32, 15.558], [5.742, 9.952, 19.101], [10.346, 9.341, 11.997], [0.12, 3.947, 13.703], [7.221, 1.428, 12.092], [9.231, 2.636, 14.355], [1.691, 10.286, 16.993], [4.852, 10.227, 14.046], [9.213, 10.012, 18.294], [0.276, 2.416, 15.725], [3.551, 10.296, 12.474], [0.24, 8.379, 15.936], [6.23, 7.284, 14.663], [2.394, 5.084, 17.084], [2.732, 8.536, 15.175], [4.253, 6.449, 14.784], [7.494, 4.466, 18.229], [6.716, 0.555, 17.679], [0.29, 5.053, 11.846]]}, "structure_after_r2SCAN": {"cell_angstrom": [10.5, 10.5, 30.0], "elements": "O O Si O Si Si Si O O O O Si O O O O O O O Si O Si O Si O Si Si O O Si O Si O O O O O Si O O Si O Si Si O O Si O O O O Si Si O O O Si O Si O O O O O O O O Si O Si Si O O O O O Hf O O Hf Hf Hf O O Hf O O O O O Hf O O Hf Hf Hf Hf O O O O O Hf O Hf O O O Hf O O O O O O O Hf Hf Hf Hf Hf O Hf Hf O O O O O O Hf O O Hf O O O Hf O O Hf O O O O O Lu O Sn Sn O O Sn Sn O Sn O O O O Sn O O O O O Lu", "tags": "10101110010010010110101010010010010000111011101000000100111001110110001011212111111121122221121212111121122121122222111111212111111121111221111111111111111111111111111", "positions_angstrom": [[3.522, 1.24, 10.174], [4.858, 1.587, 7.834], [5.055, 6.927, 9.652], [4.294, 5.002, 6.913], [6.71, 4.572, 12.498], [3.612, 3.718, 13.094], [2.854, 1.003, 11.638], [9.667, 4.363, 6.317], [8.791, 8.791, 8.461], [7.3, 2.295, 10.319], [9.619, 6.216, 7.98], [8.195, 3.984, 6.938], [4.403, 6.125, 10.875], [8.882, 0.385, 5.366], [7.023, 5.058, 6.582], [1.224, 0.951, 11.429], [2.601, 3.229, 6.101], [5.187, 4.024, 12.854], [9.546, 3.842, 10.756], [2.325, 1.642, 6.202], [1.575, 6.272, 14.583], [7.65, 1.052, 6.212], [3.151, 2.332, 12.496], [9.894, 7.629, 8.717], [5.605, 8.51, 12.863], [5.708, 5.776, 7.17], [1.197, 8.036, 6.441], [2.189, 7.867, 17.589], [0.794, 8.129, 8.039], [0.125, 5.529, 6.887], [5.956, 8.103, 10.215], [8.999, 10.402, 8.466], [2.305, 1.253, 7.805], [2.686, 4.833, 12.349], [0.942, 1.291, 5.459], [7.701, 0.554, 7.764], [5.988, 5.991, 8.757], [3.509, 1.893, 8.712], [6.636, 10.327, 11.14], [7.96, 8.209, 11.924], [2.924, 6.232, 11.478], [0.524, 9.231, 5.589], [6.52, 8.8, 11.525], [1.803, 8.741, 16.302], [10.463, 3.118, 19.885], [8.339, 3.732, 8.535], [2.882, 7.156, 14.179], [3.242, 3.494, 8.721], [4.696, 9.592, 7.278], [5.389, 7.23, 6.508], [7.774, 2.646, 6.159], [4.857, 0.524, 6.577], [4.173, 8.086, 7.186], [7.073, 4.768, 10.917], [3.883, 7.493, 8.679], [3.593, 0.827, 5.593], [8.083, 3.7, 10.124], [6.161, 1.117, 13.632], [9.521, 7.976, 11.768], [1.544, 5.079, 7.547], [6.196, 0.616, 5.678], [9.997, 6.853, 12.848], [3.179, 3.791, 14.679], [9.845, 7.319, 10.318], [0.556, 6.672, 5.82], [9.441, 0.36, 10.001], [2.857, 7.425, 12.59], [10.387, 0.167, 5.946], [2.803, 8.039, 6.325], [2.924, 4.26, 7.316], [10.223, 0.377, 11.434], [10.269, 0.291, 7.556], [5.126, 2.729, 21.06], [8.679, 0.923, 21.545], [6.203, 4.464, 22.508], [3.19, 1.046, 19.752], [1.928, 6.211, 23.485], [5.183, 6.177, 21.005], [5.95, 9.159, 15.324], [2.936, 6.173, 18.627], [10.549, 0.943, 16.928], [1.847, 2.624, 19.59], [8.651, 7.476, 17.521], [8.662, 8.008, 21.442], [9.613, 0.962, 23.263], [7.666, 2.544, 19.875], [6.425, 5.953, 15.984], [6.201, 0.964, 22.515], [8.399, 2.712, 23.61], [3.258, 7.962, 23.446], [7.091, 6.216, 21.89], [9.178, 2.155, 17.849], [0.666, 0.769, 19.241], [1.928, 9.708, 23.488], [4.14, 7.86, 21.631], [7.091, 2.713, 21.89], [9.938, 6.871, 14.962], [8.397, 6.206, 23.605], [7.667, 6.283, 19.842], [2.014, 2.364, 17.538], [6.396, 8.36, 17.847], [9.164, 0.297, 15.613], [9.615, 4.462, 23.25], [8.207, 7.929, 14.951], [7.213, 2.591, 17.232], [3.254, 0.96, 23.436], [0.176, 2.704, 22.547], [7.877, 2.883, 15.487], [7.091, 9.714, 21.893], [8.557, 4.474, 21.498], [2.788, 6.23, 21.69], [8.396, 9.708, 23.616], [0.176, 6.21, 22.549], [0.175, 9.708, 22.558], [6.2, 7.964, 22.517], [0.888, 4.457, 24.323], [4.122, 4.491, 21.589], [4.14, 1.024, 21.612], [8.022, 9.365, 16.516], [8.999, 4.386, 19.504], [6.829, 6.392, 17.902], [1.69, 6.186, 10.517], [9.613, 7.962, 23.259], [9.442, 7.677, 19.424], [3.256, 4.464, 23.435], [0.611, 8.612, 19.776], [5.11, 2.815, 17.017], [2.728, 9.696, 21.552], [7.71, 3.316, 12.932], [4.786, 5.918, 18.05], [3.667, 1.334, 16.994], [5.184, 9.75, 20.805], [0.888, 0.962, 24.332], [9.111, 0.969, 19.547], [3.762, 0.829, 15.18], [2.944, 4.422, 19.702], [4.09, 10.118, 17.974], [1.927, 2.709, 23.483], [0.887, 7.956, 24.33], [7.559, 9.964, 19.91], [2.24, 9.59, 19.365], [10.279, 5.915, 19.292], [3.431, 7.914, 19.716], [2.649, 2.688, 21.613], [7.02, 5.91, 13.287], [9.26, 1.227, 12.53], [4.548, 4.8, 16.157], [10.089, 5.237, 16.004], [1.271, 4.306, 15.446], [5.834, 9.912, 18.831], [10.32, 9.356, 11.988], [0.138, 4.049, 13.59], [7.194, 1.451, 12.04], [9.306, 2.657, 14.172], [1.783, 10.266, 16.909], [4.826, 10.214, 13.961], [9.328, 9.985, 18.032], [0.377, 2.39, 15.474], [3.519, 10.281, 12.424], [0.313, 8.426, 15.766], [6.277, 7.313, 14.48], [2.503, 5.095, 16.916], [2.814, 8.577, 15.009], [4.296, 6.469, 14.602], [7.6, 4.451, 17.979], [6.834, 0.547, 17.468], [0.307, 5.096, 11.703]]}, "run_times": ["melt and quench of 2 cells with the learned potential PET-MAD, 64 runs (167 atoms): 2,305 to 6,877 s each on 4 vCPUs (AMD EPYC, Intel Xeon).", "r²SCAN relaxation, 128 runs (167 atoms): 154 to 1,148 s each on 16 vCPUs (AMD EPYC, Intel Xeon).", "HSE06 single point, 4 runs (167 atoms): 559 to 958 s each on 16 vCPUs (AMD EPYC, Intel Xeon)."]}